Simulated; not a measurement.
{"formula": "Nb4VMn5", "space_group": "P4/mmm", "property": "relaxed structure and formation energy", "method": {"name": "r²SCAN", "program": "dft", "known_error": "On magnetic metals in our tests, it missed measured formation enthalpies by 0.08 eV per atom and volumes by 2% on average. Its competing phases and elements may have used any of our builds. Put on one zero, their energies agreed within 0.13 meV per atom in nine of ten, but about one magnetic run in fifty ended in another state."}, "notes": ["A learned potential took the relaxation's first steps, and DFT finished it. No distortion of lower symmetry was looked for, except any that an order of spins or orbitals brings, so the crystal may be unstable against one.", "In our tests the cohesive energies of 22 transition metals missed by 0.4 eV per atom on average, and a compound carries its elements' errors in proportion.", "The states at the Fermi level are averaged over about 0.1 eV.", "A label such as Nb1 counts that element's sites, in the structure's order.", "The formation energy is relative to bcc Nb, bcc V and antiferromagnetic δ-Mn (lower in r²SCAN than its usual form).", "Our list of phases has no other structure of this formula, so none was compared.", "r²SCAN can give a metal moments that are too large, or that the real one lacks, and can choose the wrong order."], "caution": "Some of these results are doubtful; see the notes after them.", "values": {"formation_energy_eV_per_atom": -0.002, "energy_above_hull_meV_per_atom": 76, "cohesive_energy_eV_per_atom": 4.66, "band_gap_eV": 0.0, "states_at_fermi_level_per_eV_per_atom": 0.58, "unenhanced_sommerfeld_coefficient_mJ_per_K2_per_mol_of_atoms": 1.38, "density_g_per_cm3": 8.08, "volume_Å3_per_atom": 14.34, "magnetic_order": "antiferromagnetic", "kind_of_order_is_decided_in_this_method": false, "net_moment_μB_per_formula_unit": 0.0, "dimensions_of_bonding": 3, "is_polar": false, "nearest_neighbours_Å": {"V–Mn": 2.6, "Nb–Mn": 2.63}, "neighbours": {"Nb1": "8 Mn (4 at 2.63 and 4 at 2.75 Å), 5 Nb (4 at 3.04 and 1 at 3.05 Å) and 1 V at 3.16 Å", "Nb2": "8 Mn at 2.64 Å and 6 Nb (4 at 3.04 and 2 at 3.05 Å)", "V": "8 Mn at 2.60 Å, 4 V at 3.04 Å and 2 Nb at 3.16 Å", "Mn1": "8 Nb at 2.64 Å and 6 Mn (4 at 3.04 and 2 at 3.06 Å)", "Mn2": "4 V at 2.60 Å, 4 Nb at 2.75 Å and 5 Mn (1 at 2.91 and 4 at 3.04 Å)", "Mn3": "8 Nb (4 at 2.63 and 4 at 2.64 Å) and 5 Mn (4 at 3.04 and 1 at 3.06 Å)"}, "lowest_mixture_of_other_formulas": [{"formula": "NbMn2", "space_group": "P6_3/mmc", "share_of_atoms": 0.6, "formation_energy_eV_per_atom": -0.055, "structure_is_from": "the Materials Project"}, {"formula": "VMn", "space_group": "Pm-3m", "share_of_atoms": 0.2, "formation_energy_eV_per_atom": -0.224, "structure_is_from": "the Materials Project"}, {"formula": "Nb", "share_of_atoms": 0.2}], "energy_above_that_mixture_meV_per_atom": 76}, "structure": {"cell": {"a": 3.044, "c": 15.475}, "sites": [["Nb", "2g", 0, 0, 0.2045], ["Nb", "2g", 0, 0, 0.4013], ["V", "1a", 0, 0, 0], ["Mn", "1d", 0.5, 0.5, 0.5], ["Mn", "2h", 0.5, 0.5, 0.094], ["Mn", "2h", 0.5, 0.5, 0.3021]], "relaxed_in": "r²SCAN", "before_relaxation": {"source": "a calculated one from the Alexandria database", "space_group": "P4/mmm", "cell": {"a": 3.034, "c": 15.176}, "sites": [["Nb", "2g", 0, 0, 0.1945], ["Nb", "2g", 0, 0, 0.3981], ["V", "1a", 0, 0, 0], ["Mn", "1d", 0.5, 0.5, 0.5], ["Mn", "2h", 0.5, 0.5, 0.0923], ["Mn", "2h", 0.5, 0.5, 0.2964]]}}, "notes_on_the_results": {"notes": ["The hull is built from a list of measured and predicted phases of these elements, in the same method. Most of those were relaxed by a learned potential and then loosely by DFT, which in a few left the potential's cell as it was. Where a further search of such a phase's structure and magnetic order ended lower and lowers the hull, that result counts.", "The magnetic order is undecided, since the lowest states are too close to rank with confidence."]}, "run_times": {"relaxation_and_ground_state": ["The learned potential PET-OMat, first guess at the structure, which DFT may not use (10 atoms): 9 s on 4 vCPUs (AMD EPYC).", "r²SCAN single point, 2 runs (10 atoms, spin-polarised): 72 s (256 k-points, light settings) and 2.1 min (64 k-points) on 4 vCPUs (AMD EPYC).", "r²SCAN single point, 5 runs (20 atoms, 128 k-points, spin-polarised, light settings): 72 s to 7.0 min each on 16 vCPUs (AMD EPYC), summing to 21 min.", "r²SCAN relaxation, 6 runs (10 atoms): from 13 s (288 k-points, 6 steps) to 34 s (288 k-points, spin-polarised, 12 steps) on 16 vCPUs (AMD EPYC), summing to 2.1 min.", "r²SCAN single point, 14 runs (10 atoms, 256 k-points, light settings): from 11 s to 39 s (spin-polarised) on 4 vCPUs (AMD EPYC), summing to 5.7 min.", "r²SCAN single point, 6 runs (spin-polarised): from 12 s (10 atoms, 676 k-points) to 35 s (20 atoms, 324 k-points) on 16 vCPUs (AMD EPYC), summing to 2.0 min.", "r²SCAN single point with band energies (20 atoms, 324 k-points, bands at 120 k-points, spin-polarised): 46 s on 16 vCPUs (AMD EPYC).", "Together these used 7.6 vCPU-hours."]}}